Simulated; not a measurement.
{"material": "amorphous Zn₄₈Al₃₈Sn₁₄ oxide", "family": "amorphous oxide semiconductors", "design": {"base": "Zn", "second": "Sn", "second_percent": 14, "third": "Al", "third_percent": 38, "fourth": null, "fourth_percent": 0}, "nominal_atomic_percent": {"Al": 16.31, "O": 57.08, "Sn": 6.01, "Zn": 20.6}, "method": "One cell of this glass, which learned potentials quenched from the melt and DFT then relaxed. One cell's values scatter about the glass's. Springs kept the hot anions from pairing. So fast a quench leaves more disorder than a real glass has, and the composition may really crystallise or unmix. VASP then calculated the cells in r²SCAN+rVV10 at one k-point, without spin. A cell counts as relaxed if no force is over 0.15 eV/Å. A learned potential proposes how the ions follow a strain or a field, and directions in which it slides are pinned. That can leave one cell's modulus a fifth too high. The moduli are Voigt's averages, an upper bound. Neighbours are counted within 1.32 times the cation's usual distance to its three nearest anions, and their means are over the cations. The mean bond length averages each kind of bond's median. The formation energy is from the elements' crystals and molecules, whose runs had their own cutoff and k-meshes, with no correction. The electrons' responses are plain r²SCAN's. The spectrum is of independent electrons on a finer mesh, with the empty bands raised by HSE06's shift. Tauc's line is fitted where α is 30,000 to 200,000 per cm, and no gap is given where it ends well below the cells' lowest transitions. The index is at 633 nm, from ε∞ in a finite field, with that spectrum's dispersion.", "check_against_measurements": {"summary": "Against measurements on dense films and bulk glasses of oxides and oxynitrides, this method's mean error, and its root-mean-square error in a change, were: density 1% low and 5% (45 cases); Young's modulus 18% low and 21% (29 cases); index 1% high and 3% (34 cases); dielectric constant κ 3% low and 37% (76 cases); Tauc gap 13% low and 23% (31 cases, and 1 with no value). Over amorphous materials of all sorts, they were 1% high and 2% for 50 bond lengths, and 1% high and 13% for 53 coordination numbers. No formation energy or thermal conductivity was compared.", "properties": {"density": {"bar": "met", "least_change_taken_as_resolved": "12%"}, "Young's modulus": {"bar": "missed, with an error in a change of 21% (23% among films), against a bar of 11% and 64% for predicting no change", "least_change_taken_as_resolved": "26%"}, "refractive index": {"bar": "missed, with an error in a change of 4.1% among films, against a bar of 3.5% and 19% for predicting no change", "least_change_taken_as_resolved": "7%"}, "dielectric constant κ": {"bar": "missed, with an error in a change of 37% (45% among films), against a bar of 15% and 90% for predicting no change", "least_change_taken_as_resolved": "57%"}, "mean bond length": {"bar": "missed, with an error in a change of 2.7% among films, against a bar of 2% and 22% for predicting no change", "least_change_taken_as_resolved": "4%"}, "mean coordination number": {"bar": "missed, with an error in a change of 13% (15% among films), against a bar of 10% and 69% for predicting no change", "least_change_taken_as_resolved": "17%"}}}, "atoms_in_the_cell": {"Al": 16, "O": 56, "Sn": 6, "Zn": 20}, "density_g_per_cm3": 4.887, "youngs_modulus_gpa": 113.325, "mean_coordination": 4.643, "mean_bond_length_angstrom": 1.952, "formation_energy_ev_per_atom": -2.267, "bulk_modulus_gpa": 100.717, "shear_modulus_gpa": 43.172, "failures": [], "structure_from_the_learned_potential": {"cubic_cell_side_angstrom": 10.454, "positions_angstrom": {"Al": [[9.953, 7.916, 10.087], [0.375, 0.754, 10.348], [6.044, 4.562, 9.743], [1.214, 0.208, 2.948], [8.386, 5.194, 4.227], [3.529, 7.215, 2.811], [2.296, 2.483, 4.653], [6.288, 6.298, 6.621], [4.675, 8.901, 5.46], [3.423, 1.199, 9.882], [6.012, 1.895, 8.134], [9.334, 7.056, 6.039], [8.713, 5.436, 1.019], [7.053, 7.239, 9.483], [8.582, 2.762, 10.271], [1.075, 6.09, 1.189]], "O": [[0.194, 9.47, 9.612], [4.998, 5.225, 6.042], [5.373, 7.831, 2.473], [0.295, 2.459, 0.648], [7.033, 8.786, 0.087], [6.886, 2.96, 9.401], [6.369, 2.655, 6.587], [4.829, 2.751, 3.26], [1.045, 6.988, 10.026], [8.698, 7.733, 8.919], [10.336, 1.285, 3.251], [9.613, 3.867, 4.35], [8.333, 9.304, 2.927], [0.669, 9.351, 3.996], [9.568, 7.107, 1.108], [3.587, 2.952, 5.825], [9.076, 1.097, 9.876], [1.928, 5.108, 5.742], [8.563, 0.878, 5.609], [1.76, 6.744, 2.681], [5.421, 4.196, 1.016], [1.744, 1.38, 9.273], [7.694, 6.118, 5.609], [7.872, 5.756, 2.632], [10.325, 4.935, 1.793], [5.519, 7.867, 6.614], [3.711, 9.866, 9.877], [9.265, 3.065, 7.262], [3.46, 9.626, 6.609], [2.388, 4.924, 0.59], [2.995, 6.733, 7.992], [1.233, 2.248, 6.001], [3.345, 7.732, 1.011], [1.659, 4.291, 8.222], [9.137, 4.434, 9.967], [2.622, 0.889, 3.819], [9.843, 5.767, 7.175], [0.657, 7.732, 6.535], [4.459, 4.624, 8.932], [5.86, 9.992, 4.869], [1.917, 3.482, 3.203], [5.191, 7.481, 9.511], [8.297, 3.012, 1.586], [7.074, 5.886, 0.226], [3.468, 2.084, 0.954], [8.667, 8.679, 6.301], [4.205, 5.539, 2.966], [4.267, 1.741, 8.444], [3.395, 8.205, 4.394], [7.074, 3.819, 4.211], [1.307, 10.352, 1.247], [9.774, 6.534, 4.361], [6.71, 0.282, 8.079], [5.449, 0.014, 1.772], [6.848, 5.778, 8.236], [0.903, 10.351, 6.942]], "Sn": [[5.346, 3.462, 5.116], [3.333, 4.824, 7.19], [5.081, 8.846, 0.639], [3.567, 3.904, 1.92], [1.78, 9.044, 5.598], [10.248, 3.101, 2.546]], "Zn": [[8.58, 4.719, 8.131], [7.228, 10.022, 6.319], [8.193, 2.763, 5.621], [1.156, 5.8, 4.21], [2.467, 1.244, 7.338], [6.015, 5.996, 2.104], [6.58, 3.164, 2.314], [4.152, 8.371, 8.07], [9.237, 10.312, 4.197], [0.407, 4.049, 6.549], [1.381, 3.471, 9.886], [6.492, 9.452, 3.137], [1.043, 6.379, 8.032], [7.754, 10.227, 9.581], [10.096, 1.356, 6.702], [4.096, 0.99, 2.58], [9.977, 9.139, 7.664], [3.544, 6.196, 9.87], [9.128, 7.649, 2.922], [2.042, 8.919, 0.118]]}}, "structure_relaxed_by_dft": {"cubic_cell_side_angstrom": 10.439, "positions_angstrom": {"Al": [[9.929, 7.904, 10.065], [0.377, 0.755, 10.332], [6.028, 4.56, 9.718], [1.208, 0.193, 2.944], [8.375, 5.189, 4.218], [3.519, 7.206, 2.819], [2.289, 2.471, 4.651], [6.275, 6.298, 6.604], [4.674, 8.91, 5.442], [3.411, 1.194, 9.868], [6.008, 1.887, 8.126], [9.322, 7.042, 6.021], [8.697, 5.422, 1.021], [7.038, 7.22, 9.466], [8.564, 2.765, 10.25], [1.06, 6.089, 1.192]], "O": [[0.167, 9.462, 9.597], [4.99, 5.222, 6.028], [5.37, 7.82, 2.479], [0.311, 2.448, 0.665], [7.029, 8.759, 0.091], [6.878, 2.958, 9.386], [6.358, 2.64, 6.576], [4.822, 2.74, 3.251], [1.051, 6.995, 10.013], [8.678, 7.71, 8.895], [10.327, 1.281, 3.26], [9.603, 3.865, 4.348], [8.344, 9.319, 2.886], [0.656, 9.323, 3.988], [9.565, 7.09, 1.104], [3.584, 2.932, 5.818], [9.071, 1.111, 9.856], [1.939, 5.086, 5.72], [8.558, 0.876, 5.625], [1.754, 6.743, 2.679], [5.404, 4.199, 1.004], [1.738, 1.375, 9.252], [7.683, 6.102, 5.601], [7.854, 5.747, 2.625], [10.305, 4.928, 1.801], [5.518, 7.874, 6.594], [3.702, 9.843, 9.848], [9.245, 3.054, 7.272], [3.463, 9.637, 6.59], [2.373, 4.922, 0.593], [2.995, 6.736, 7.979], [1.224, 2.246, 5.996], [3.346, 7.729, 1.026], [1.65, 4.299, 8.213], [9.136, 4.433, 9.952], [2.614, 0.869, 3.827], [9.826, 5.748, 7.15], [0.656, 7.707, 6.515], [4.443, 4.609, 8.911], [5.852, 10.01, 4.844], [1.916, 3.465, 3.2], [5.184, 7.464, 9.502], [8.288, 3.021, 1.579], [7.07, 5.865, 0.219], [3.457, 2.074, 0.958], [8.648, 8.661, 6.28], [4.188, 5.526, 2.97], [4.266, 1.734, 8.434], [3.392, 8.203, 4.386], [7.07, 3.81, 4.209], [1.302, 10.327, 1.242], [9.754, 6.522, 4.345], [6.703, 0.272, 8.083], [5.446, 0.022, 1.75], [6.817, 5.766, 8.222], [0.91, 10.326, 6.932]], "Sn": [[5.338, 3.459, 5.107], [3.325, 4.824, 7.179], [5.074, 8.828, 0.639], [3.558, 3.895, 1.911], [1.776, 9.031, 5.59], [10.242, 3.093, 2.548]], "Zn": [[8.553, 4.716, 8.116], [7.211, 10.012, 6.314], [8.189, 2.757, 5.614], [1.151, 5.791, 4.203], [2.498, 1.238, 7.315], [5.998, 5.984, 2.1], [6.569, 3.165, 2.311], [4.14, 8.384, 8.068], [9.226, 10.292, 4.215], [0.399, 4.044, 6.533], [1.369, 3.465, 9.869], [6.5, 9.44, 3.119], [1.038, 6.366, 8.025], [7.758, 10.212, 9.59], [10.087, 1.352, 6.736], [4.093, 0.977, 2.586], [9.957, 9.121, 7.652], [3.533, 6.181, 9.86], [9.121, 7.65, 2.914], [2.035, 8.891, 0.108]]}}, "run_times": ["melt and quench on the learned potential PET-MAD-S 1.6 (with VASP's single points, to correct its pressure), 6 runs (98 to 100 atoms): 2,254 to 7,381 s each on 16 vCPUs (AMD EPYC, Intel Xeon).", "r²SCAN+rVV10 relaxation in VASP, 6 runs (98 to 100 atoms): 510 to 1,682 s each on 16 vCPUs (AMD EPYC, Intel Xeon).", "r²SCAN response to a field in VASP, 4 runs (98 to 100 atoms): 1,244 to 2,289 s each on 16 vCPUs (AMD EPYC, Intel Xeon).", "r²SCAN+rVV10 force constants in VASP, 4 runs (98 to 100 atoms): 633 to 1,432 s each on 16 vCPUs (AMD EPYC).", "r²SCAN+rVV10 elastic constants in VASP, 6 runs (98 to 100 atoms): 1,764 to 3,146 s each on 16 vCPUs (AMD EPYC, Intel Xeon).", "HSE06 levels in VASP, 4 runs (98 to 100 atoms): 141 to 216 s each on 16 vCPUs (AMD EPYC, Intel Xeon).", "r²SCAN optical spectrum in VASP, 4 runs (98 to 100 atoms): 1,341 to 2,656 s each on 16 vCPUs (AMD EPYC)."]}